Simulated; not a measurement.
{"formula": "TaFeSi", "space_group": "Pnma", "property": "thermal expansion", "method": {"name": "the quasi-harmonic approximation to first order (Grüneisen's relation), by finite displacements in r²SCAN", "program": "The DFT code for the forces and stresses, with our own scripts for the phonons and their sums", "known_error": "In our test of r²SCAN on 24 metals, mostly elements, the mean coefficient near 300 K was typically 10% from the measured one, and nine in ten were within 27%, while along an axis r²SCAN and PBEsol differed by up to 7 × 10⁻⁶/K in seven metals, and by 17 in a layered one."}, "notes": ["The phonons are frozen waves at 2 special wavevectors, in supercells of up to 24 atoms, with the crystal pulled and pushed by up to 0.8%.", "The modes and the stiffness are kept as at 0 K, so above 300 K a real crystal's coefficient usually rises further than these do.", "The full quasi-harmonic approximation, which lets the crystal soften as it swells and here, as a simplification, takes each frequency as a straight line in the strain, is no surer than the first order.", "In our test, a finer set of wavevectors typically moved the Grüneisen parameter of a group of modes by under 0.1, but by up to 0.4, and its mean frequency by up to 6%.", "The listed modes are at the volume of 0 K, and their Grüneisen parameters are for pressure from all sides. A single mode's is less sure than a group's, above all at a low frequency.", "In a metal the axes are much less sure than their mean.", "Left out are defects, melting and other changes of phase, and any anharmonicity beyond the modes' shift with strain.", "The spins are held in their order of 0 K at every temperature, so the change of volume as that order is lost, as in Invar, is left out too, as is their heat capacity.", "Heat's excitation of an ion's low-lying d or f levels isn't calculated, so where such levels are unequally filled the axes can be far off.", "In our test of r²SCAN on magnetic metals, the mean coefficient was 1% too high for Fe, 18% too high for Co, 19% too low for Ni (against values from memory), and 2.4 times the measured one for Cr, which is near its Néel point.", "A mean coefficient is over the directions, and at one temperature unless a range is named. The bulk moduli are Reuss's bound. Those at 0 and 300 K are the static lattice's at those temperatures' volumes, so they have only the softening that comes from swelling. The modes are grouped by frequency, and their Grüneisen parameters are weighted by heat capacity. Those, the thermal pressures and any compliances are at the volume of 0 K with zero-point motion, and the mean coefficient is the thermal pressure over three times the modulus there.", "Wavevectors q are in the reciprocal axes of the conventional cell.", "The values leave out spin–orbit coupling.", "The remaining notes are on the crystal's structure and ground state.", "r²SCAN can give a metal moments that are too large, or that the real one lacks, and can choose the wrong order."], "caution": "The crystal's structure or ground state is in some doubt; see the notes after the results.", "structure": {"cell": {"a": 6.292, "b": 3.513, "c": 7.402}, "sites": [["Ta", "4c", 0.0329, 0.25, 0.1681], ["Fe", "4c", 0.1374, 0.25, 0.5639], ["Si", "4c", 0.2672, 0.25, 0.8697]], "relaxed_in": "r²SCAN", "starting_structure": "a calculated one from the Materials Project"}, "values": {"mean_linear_expansion_at_300_K_1e-6_per_K": 6.9, "expansion_by_axis_at_300_K_1e-6_per_K": {"a": 5.3, "b": 11.7, "c": 3.7}, "thermal_pressure_by_axis_at_300_K_MPa_per_K": {"a": 4.3, "b": 4.8, "c": 3.2}, "compliances_at_0_K_per_TPa": {"S11": 4.28, "S22": 5.92, "S33": 4.05, "S12": -2.6, "S13": -0.15, "S23": -1.78}, "mean_linear_expansion_by_temperature_1e-6_per_K": {"100 K": 3.7, "200 K": 6.1, "300 K": 6.9, "400 K": 7.3, "500 K": 7.5, "700 K": 7.6, "1000 K": 7.6, "1300 K": 7.6}, "mean_linear_expansion_from_300_to_1000_K_1e-6_per_K": 7.5, "fully_quasi_harmonic_expansion_at_300_K_1e-6_per_K": 7.1, "electrons_part_of_expansion_1e-6_per_K": -0.1, "mean_gruneisen_parameter_at_300_K": 1.49, "mean_frequency_by_third_of_the_modes_cm-1": {"lowest": 115, "middle": 205, "highest": 407}, "gruneisen_parameter_by_third_of_the_modes": {"lowest": 1.4, "middle": 1.7, "highest": 1.4}, "part_of_mean_expansion_by_third_of_the_modes_1e-6_per_K": {"lowest": 2.4, "middle": 2.8, "highest": 1.8}, "thermal_pressure_at_300_K_MPa_per_K": 4.0, "zero_point_swelling_percent_of_volume": 0.41, "volume_at_300_K_Å3_per_atom": 13.74, "density_at_300_K_g_per_cm3": 10.67, "static_bulk_modulus_GPa": 196, "bulk_modulus_at_0_K_GPa": 193, "bulk_modulus_at_300_K_GPa": 191, "heat_capacity_at_constant_pressure_at_300_K_J_per_K_mol_atoms": 22.5, "specific_heat_at_300_K_J_per_g_K": 0.254, "electrons_part_of_heat_capacity_J_per_K_mol_atoms": 0.4, "calculated_wavevectors": [{"at": "q = (0, 0, 1/2)", "percent_of_zone": 50.0, "modes_as_cm-1_and_gruneisen_parameter": [[68, 1.8], [68, 1.8], [74, 1.9], [74, 1.9], [106, 1.4], [106, 1.4], [121, 1.4], [121, 1.4], [137, 1.9], [137, 1.9], [139, 1.8], [139, 1.8], [172, 1.97], [172, 1.97], [189, 2.03], [189, 2.03], [189, 2.14], [189, 2.14], [216, 1.71], [216, 1.71], [234, 1.66], [234, 1.66], [247, 1.52], [247, 1.52], [385, 1.31], [385, 1.31], [396, 1.46], [396, 1.46], [405, 1.55], [405, 1.55], [411, 1.34], [411, 1.34], [414, 1.61], [414, 1.61], [417, 1.28], [417, 1.28]]}, {"at": "q = (0, 1/2, 1/2)", "percent_of_zone": 50.0, "modes_as_cm-1_and_gruneisen_parameter": [[104, 0.9], [104, 0.9], [119, 0.7], [119, 0.7], [121, 1.4], [121, 1.4], [124, 1.1], [124, 1.1], [127, 1.4], [127, 1.4], [143, 1.4], [143, 1.4], [153, 1.4], [153, 1.4], [171, 1.68], [171, 1.68], [203, 1.52], [203, 1.52], [222, 1.53], [222, 1.53], [230, 1.84], [230, 1.84], [233, 1.62], [233, 1.62], [387, 1.4], [387, 1.4], [388, 1.41], [388, 1.41], [406, 1.36], [406, 1.36], [408, 1.43], [408, 1.43], [432, 1.54], [432, 1.54], [433, 1.43], [433, 1.43]]}]}, "ground_state": {"method": "r²SCAN", "program": "dft", "energy_above_hull_meV_per_atom": 0, "magnetic_order": "antiferromagnetic"}, "notes_on_the_results": {"notes": ["The wavevectors were chosen by the learned potential PET-OMat, which gives 6.2 × 10⁻⁶/K for the mean coefficient at 300 K, on a structure that the potential relaxed and DFT didn't. In our tests such a set typically missed a denser one's mean coefficient by 1%, and one time in ten by 4%, and an axis by three times as much.", "No mode at these wavevectors has a negative Grüneisen parameter.", "In DFT the crystal has no imaginary mode at the wavevectors that were calculated for these numbers, near the volume that zero-point motion gives it. The electrons are smeared by 0.25 eV, which can hide an instability that comes from states near the Fermi level. The crystal is stable throughout the zone in the learned potential PET-OMat, on a structure that the potential relaxed and DFT didn't.", "A separate calculation of its harmonic spectrum, by frozen waves, found no imaginary mode at its own wavevectors.", "The remaining notes are on the crystal's structure and ground state.", "Learned potentials relaxed some other structures of this formula and put them higher, and DFT didn't calculate them, so one may still be lower."]}, "run_times": {"this_property": ["The learned potential PET-OMat, relaxation, and quasi-harmonic phonons in supercells (12-atom unit cell): 1.7 min on 4 vCPUs (Intel Xeon).", "r²SCAN single point, 94 runs (spin-polarised): from 18 s (12 atoms, 360 k-points) to 2.0 min (24 atoms, 96 k-points) on 16 vCPUs, summing to 80 min.", "Together these used 21 vCPU-hours."]}}